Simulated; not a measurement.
{"material": "amorphous Sn₆₂In₂₄Ga₈Si₆ oxide", "family": "amorphous oxide semiconductors", "design": {"base": "Sn", "second": "Ga", "second_percent": 8, "third": "Si", "third_percent": 6, "fourth": "In", "fourth_percent": 24}, "nominal_atomic_percent": {"Ga": 2.82, "In": 8.45, "O": 64.79, "Si": 2.11, "Sn": 21.83}, "method": "The learned potential PET-MAD-S 1.6 cooled 6 melts of about 101 atoms (starting temperature 3500 to 4100 K) at 76 to 90 K/ps, with its pressure corrected to DFT's, to 45% of their starting temperature, and then to 300 K in a few ps. r²SCAN+rVV10 then relaxed each glass's atoms and volume at 0 K. Springs kept the hot anions from pairing. So fast a quench leaves more disorder than a real glass has, and the composition may really crystallise or unmix. VASP then calculated the cells in r²SCAN+rVV10 at one k-point, without spin. A cell counts as relaxed if no force is over 0.15 eV/Å. A learned potential proposes how the ions follow a strain or a field, and directions in which it slides are pinned. That can leave one cell's modulus a fifth too high. The moduli are Voigt's averages, an upper bound. Neighbours are counted within 1.32 times the cation's usual distance to its three nearest anions, and their means are over the cations. The mean bond length averages each kind of bond's median. The formation energy is from the elements' crystals and molecules, whose runs had their own cutoff and k-meshes, with no correction. The electrons' responses are plain r²SCAN's. ε∞ is from our DFT code, by perturbation theory on a 3×3×3 mesh, with the cells as VASP had relaxed them. The ions' part of κ is VASP's, with Born charges from a finite field at one k-point. The spectrum is VASP's, of independent electrons on a 3×3×3 mesh, with the empty bands raised by HSE06's shift. Tauc's line is fitted where α is 30,000 to 200,000 per cm, and no gap is given where it ends well below the cells' lowest transitions. The index is at 633 nm, from our DFT code's ε∞, with that spectrum's dispersion.", "check_against_measurements": {"summary": "Against measurements on dense films and bulk glasses of oxides and oxynitrides, this method's mean error, and its root-mean-square error in a change, were: density 1% low and 5% (45 cases); Young's modulus 18% low and 21% (29 cases); index 1% high and 3% (34 cases); dielectric constant κ 3% low and 37% (76 cases); Tauc gap 13% low and 23% (31 cases, and 1 with no value). Over amorphous materials of all sorts, they were 1% high and 2% for 50 bond lengths, and 1% high and 13% for 53 coordination numbers. No formation energy or thermal conductivity was compared. Those cases had ε∞ from VASP's finite field at one k-point, so the index and κ with our DFT code's ε∞ haven't been compared with measurements.", "properties": {"density": {"bar": "met", "least_change_taken_as_resolved": "12%"}, "Young's modulus": {"bar": "missed, with an error in a change of 21% (23% among films), against a bar of 11% and 64% for predicting no change", "least_change_taken_as_resolved": "26%"}, "refractive index": {"bar": "missed, with an error in a change of 4.1% among films, against a bar of 3.5% and 19% for predicting no change", "least_change_taken_as_resolved": "7%"}, "dielectric constant κ": {"bar": "missed, with an error in a change of 37% (45% among films), against a bar of 15% and 90% for predicting no change", "least_change_taken_as_resolved": "57%"}, "mean bond length": {"bar": "missed, with an error in a change of 2.7% among films, against a bar of 2% and 22% for predicting no change", "least_change_taken_as_resolved": "4%"}, "mean coordination number": {"bar": "missed, with an error in a change of 13% (15% among films), against a bar of 10% and 69% for predicting no change", "least_change_taken_as_resolved": "17%"}}}, "density_g_per_cm3": {"mean": 6.224, "standard_error": 0.062, "cells": 6}, "youngs_modulus_gpa": {"mean": 113.306, "standard_error": 3.95, "cells": 6}, "refractive_index": {"mean": 2.07, "standard_error": 0.007, "cells": 4}, "static_dielectric_constant": {"mean": 12.904, "standard_error": 0.148, "cells": 4}, "mean_coordination": {"mean": 5.568, "standard_error": 0.037, "cells": 6}, "mean_bond_length_angstrom": {"mean": 2.058, "standard_error": 0.003, "cells": 6}, "formation_energy_ev_per_atom": {"mean": -1.833, "standard_error": 0.004, "cells": 6}, "reuss_lower_bound_on_youngs_modulus_gpa": 106.754, "neighbours": {"Ga": {"O": {"number": 4.471, "median_distance_angstrom": 1.889}}, "In": {"O": {"number": 5.745, "median_distance_angstrom": 2.163}}, "O": {"Ga": {"number": 0.194, "median_distance_angstrom": 1.889}, "In": {"number": 0.747, "median_distance_angstrom": 2.163}, "Si": {"number": 0.135, "median_distance_angstrom": 1.642}, "Sn": {"number": 1.949, "median_distance_angstrom": 2.064}}, "Si": {"O": {"number": 4.077, "median_distance_angstrom": 1.642}}, "Sn": {"O": {"number": 5.788, "median_distance_angstrom": 2.064}}}, "notes_on_the_results": {"remarks": ["HSE06's highest filled and lowest empty levels at Γ, which may be a defect's, lie 2.23, 2.16, 2.42, 2.49 eV apart in the cells. It puts the six levels on each side of the gap 1.13 eV further apart, on average, than r²SCAN does.", "No Tauc gap is given, since the fitted line ends below the cells' lowest transitions.", "The cells' own indices are 2.090, 2.067, 2.058, 2.067, and those cells' mean density is 6.188 g/cm³."]}, "run_times": ["r²SCAN response to a field in our DFT code, 4 runs (100 to 102 atoms): 29 to 39 s each on one H100."]}